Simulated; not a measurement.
{"formula": "CsGeI3", "space_group": "C2/m", "property": "orbital make-up of the electronic states", "method": {"name": "r²SCAN+rVV10, with Löwdin's projections of the states", "program": "our DFT code", "known_error": "In our tests on 61 crystals, our DFT code and VASP agreed within 0.05 eV on a centre and 1 point on a share nine times in ten, but another choice of orbitals often changes a share by 10 to 60% of itself, and typically moves a centre by 0.1 eV, or by 0.3 for an early metal's d and 0.7 for a metal's p."}, "notes": ["Our DFT code projects the states on free atoms' orbitals, made orthogonal by Löwdin's method, and our own script averages over energy, so counts and shares are approximate.", "A shell's centre is the mean energy of the middle 80% of its filled states, over all its element's atoms, and its marks are the means around their 10% and 90% points. Its count includes its share of the bonds, so a formally empty shell has one too.", "Energies are from the valence-band top, and states are counted down to −17 eV. A shell may have gaps between its marks, so its centre is a mean and needn't be a level. Weight in a distant band can pull a mark far out, and the centre too.", "The shares of the highest filled and the lowest empty state are means over any states that are degenerate with them. Those within 0.3 eV can differ, since a flatter band nearby can outweigh that state.", "The rest of the states lies in shells that aren't named, such as most elements' outer s, or in no orbital, as between the atoms. Most metals' empty p shells aren't projected on, so their neighbours' counts and shares take in part of that weight.", "The empty d shell of Cs isn't projected on, so the other atoms' shares take in part of that weight.", "These states are calculated without spin–orbit coupling, which would split Cs 5p and I 5p.", "The remaining notes are on the crystal's structure and ground state.", "The gap of a halide in r²SCAN+rVV10 is typically 25 to 35% too narrow, by our tests."], "structure": {"cell": {"a": 14.208, "b": 8.207, "c": 7.096, "beta": 90.65}, "sites": [["Cs", "4i", 0.3334, 0, 0.25], ["Ge", "2a", 0, 0, 0], ["Ge", "2c", 0, 0, 0.5], ["I", "4i", 0.1692, 0, 0.7539], ["I", "8j", 0.0846, 0.2537, 0.2519]], "relaxed_in": "r²SCAN+rVV10", "starting_structure": "a calculated one from the Alexandria database"}, "values": {"filled_shells": {"Cs 5p": {"electrons_per_atom": 6.0, "centre_eV": -8.59, "lower_mark_eV": -8.6, "upper_mark_eV": -8.5}, "Ge 4s": {"electrons_per_atom": 2.0, "centre_eV": -6.92, "lower_mark_eV": -10.0, "upper_mark_eV": -0.9}, "Ge 4p": {"electrons_per_atom": 1.9, "centre_eV": null, "lower_mark_eV": null, "upper_mark_eV": -2.4}, "I 5p": {"electrons_per_atom": 5.3, "centre_eV": -2.36, "lower_mark_eV": -4.1, "upper_mark_eV": -1.3}}, "shares_within_0.3_eV_of_the_valence_band_top_percent": {"I 5p": 74, "Ge 4s": 23, "Ge 4p": 1, "the rest": 2}, "shares_within_0.3_eV_of_the_conduction_band_bottom_percent": {"Ge 4p": 54, "I 5p": 29, "the rest": 17}, "shares_of_the_highest_filled_state_percent": {"I 5p": 75, "Ge 4s": 24, "the rest": 1}, "shares_of_the_lowest_empty_state_percent": {"Ge 4p": 54, "I 5p": 27, "the rest": 19}}, "ground_state": {"method": "r²SCAN+rVV10", "program": "our DFT code", "energy_above_hull_meV_per_atom": 0, "magnetic_order": "none"}, "notes_on_the_results": {"notes": ["Part of Ge 4p lies far down, among the s bands, which pull its lower mark down to −12.4 eV, and can pull its centre too, which comes out at −4.46 eV, so neither is given as a value.", "The highest energy at which Cs 5p holds most of the states is −8.53 eV, and the next band begins 0.30 eV above that."]}, "run_times": {"this_property": ["Our DFT code, r²SCAN+rVV10 single point with density of states (10 atoms, 4×4×4 k-mesh, 8×8×8 k-mesh for the density of states): 84 s on 16 vCPUs (Intel Xeon)."]}}